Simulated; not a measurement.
{"formula": "BaAu9Sb2", "space_group": "R-3m", "property": "electric field gradients and quadrupole couplings", "method": {"name": "r²SCAN", "program": "dft", "known_error": "These runs use's own PAW data, which differ from the ground state's."}, "notes": ["The gradients are for atoms at rest. Vzz is the tensor's principal value of largest size. A coupling is the size of eQVzz/h, for the isotope's tabulated quadrupole moment Q (Stone, IAEA, INDC(NDS)-0833, 2021). A site's number counts its element's sites in the structure's order.", "Spin–orbit coupling is left out, which can move the gradients at and beside Au and Sb. In our tests it moved some heavy elements' by next to nothing, and Bi's in Bi₂Se₃ by over half."], "caution": "Some of these results are doubtful; see the notes after them.", "values": {"sites": {"Ba": {"Vzz_1e21_V_per_m2": 12.1, "asymmetry": 0.0, "isotope": "137Ba", "quadrupole_coupling_size_MHz": 69.1, "highest_NQR_line_MHz": 34.6}, "Au1": {"Vzz_1e21_V_per_m2": -21.3, "asymmetry": 0.0, "Vzz_axis": "along c", "isotope": "197Au", "quadrupole_coupling_size_MHz": 281, "highest_NQR_line_MHz": 141}, "Au2": {"Vzz_1e21_V_per_m2": -14.4, "asymmetry": 0.0, "Vzz_axis": "along c", "isotope": "197Au", "quadrupole_coupling_size_MHz": 190, "highest_NQR_line_MHz": 94.9}, "Au3": {"Vzz_1e21_V_per_m2": 22.6, "asymmetry": 0.09, "Vzz_axis": "at right angles to c", "isotope": "197Au", "quadrupole_coupling_size_MHz": 298, "highest_NQR_line_MHz": 149}, "Sb": {"Vzz_1e21_V_per_m2": -7.72, "asymmetry": 0.0, "isotope": "121Sb", "quadrupole_coupling_size_MHz": 101, "highest_NQR_line_MHz": 30.4}}}, "structure": {"cell": {"a": 6.046, "c": 26.605}, "sites": [["Ba", "3a", 0, 0, 0], ["Au", "3b", 0, 0, 0.5], ["Au", "6c", 0, 0, 0.3306], ["Au", "18h", 0.1752, 0.8248, 0.2523], ["Sb", "6c", 0, 0, 0.1784]], "relaxed_in": "r²SCAN", "starting_structure": "a calculated one from the Alexandria database"}, "ground_state": {"method": "r²SCAN", "program": "dft", "energy_above_hull_meV_per_atom": 91, "magnetic_order": "none"}, "notes_on_the_results": {"notes": ["By Löwdin's projections in the DFT code, Au1's d orbitals hold 9.76 electrons, and dxy + dx²−y² − (dxz + dyz)/2 − dz² is +0.03, with z along the axis of Vzz; Au2's d orbitals hold 9.72 electrons, and dxy + dx²−y² − (dxz + dyz)/2 − dz² is +0.06, with z along the axis of Vzz; Au3's d orbitals hold 9.72 electrons, and dxy + dx²−y² − (dxz + dyz)/2 − dz² is −0.08, with z along the axis of Vzz. These counts move charge from anions to cations, so they compare only between sites with like neighbours, and to about 0.03 electron. A positive imbalance makes Vzz more positive, but uneven p orbitals, which aren't counted, often outweigh it.", "The gradient at Au1, Au2 and Au3 is less sure than the known error says. Those of linear gold(I) were 11 to 38% too small, and those of square-planar gold(III) up to 1.9 mm/s off, most of all where the measured one is near zero.", "At Ba and Sb, a coarser mesh of k-points may change the gradient by up to a quarter, or by 0.04 × 10²¹ V/m² where it is small.", "The remaining notes are on the crystal's structure and ground state.", "The crystal's relaxation moved far from the starting structure."]}, "run_times": {"this_property": ["r²SCAN single point with electric field gradients (12 atoms, 864 k-points): 92 s on 4 vCPUs (Intel Xeon).", "r²SCAN single point with electric field gradients on a coarser k-mesh as a check (12 atoms, 320 k-points): 17 s on 4 vCPUs (Intel Xeon).", "r²SCAN single point (12 atoms, 392 k-points): 65 s on 4 vCPUs (Intel Xeon).", "Together these used 12 vCPU-minutes."]}}